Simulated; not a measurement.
{"formula": "AlN", "space_group": "P6_3mc", "property": "relaxed structure and ground state", "method": {"name": "rev-vdW-DF2", "program": "VASP 6.6.1", "in_general": "The crystal is relaxed with density functional theory in VASP, a plane-wave PAW code, using rev-vdW-DF2, a nonlocal van der Waals functional, with spin. DFT starts from a learned potential's guess (PET-MAD or PET-OMat) where that lies near the starting structure, and from the starting structure too where the guess goes far. A few collinear magnetic orders are tried wherever a moment survives, and the relaxation keeps the starting symmetry unless such an order lowers it. All this is at 0 K, for perfectly ordered crystals, without zero-point energy, spin–orbit coupling or a Hubbard U. VASP gives the energies, forces and stresses, and our own optimiser moves the atoms and the cell, with the stress corrected for the finite cutoff."}, "structure": {"cell": {"a": 3.121, "c": 5.006}, "sites": [["Al", "2b", "1/3", "2/3", 0], ["N", "2b", "1/3", "2/3", 0.3814]], "relaxed_in": "rev-vdW-DF2", "starting_structure": "a measured one from the Crystallography Open Database", "before_relaxation": {"space_group": "P6_3mc", "cell": {"a": 3.111, "c": 4.978}, "sites": [["Al", "2b", "1/3", "2/3", 0], ["N", "2b", "1/3", "2/3", 0.385]]}}, "values": {"volume_Å3_per_atom": 10.56, "density_g_per_cm3": 3.22, "formation_energy_eV_per_atom": -1.568, "band_gap_eV": 4.18, "least_direct_gap_eV": 4.18, "magnetic_order": "none"}, "measured": ["Measured at an unlisted temperature: a = 3.111 Å and c = 4.978 Å (Wyckoff, Crystal Structures, volume 1, 1963; COD 9008860). The relaxed volume is 1.2% larger. In the measured cell, the relaxed fractional coordinates put every atom within 0.01 Å of its measured place."], "notes_on_the_results": {"notes": ["Relaxed AlN: space group P6_3mc, 4 atoms in the primitive cell, 10.56 Å³ per atom, 3.22 g/cm³", "Neighbours: Al has 4 N (3 at 1.90 and 1 at 1.91 Å) [AlN₄ tetrahedron]. N has 4 Al (3 at 1.90 and 1 at 1.91 Å). The shortest Al–Al distance is 3.08 Å.", "Formation energy: −1.568 eV per atom, from fcc Al (space group Fm-3m) and N₂ molecules.", "Magnetism: no moments survive from a start with parallel spins.", "Band gap (rev-vdW-DF2): 4.18 eV, direct, at Γ."]}, "run_times": {"this_calculation": ["VASP, rev-vdW-DF2 single point, 2 runs (4 atoms): 13 s (144 k-points, spin-polarised, light settings) and 13 s (600 k-points) on 16 vCPUs.", "The learned potential PET-OMat, finite-difference Hessian to precondition DFT's relaxation (4 atoms): 11 s on 4 vCPUs (AMD EPYC).", "VASP, rev-vdW-DF2 relaxation (4 atoms, 144 k-points, 3 steps): 17 s on 16 vCPUs (AMD EPYC).", "VASP, rev-vdW-DF2 single point with band energies (4 atoms, 320 k-points, bands at 128 k-points): 19 s on 16 vCPUs (Intel Xeon).", "Together these used 17 vCPU-minutes."]}}